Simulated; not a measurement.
{"formula": "Ni7Cu3", "space_group": "C2/m", "property": "magnetocrystalline anisotropy and orbital moments", "method": {"name": "r²SCAN with spin–orbit coupling, in the projected form, by second variation, summed by tetrahedra, without the spins' canting", "program": "dft", "known_error": "On 20 ferromagnetic metals in our tests, given their measured structures and orders, it had the measured easy direction for 16 and the anisotropy constant within a factor of two for 10, but another order can reverse its sign. r²SCAN has no unique form for spins that can tilt. On 60 random magnets with small cells, in the DFT code but with smearing, older PAW data and coarser k-meshes, the spin–orbit part in its multicollinear form, which we trust less, differed from the projected form's by a median of 21%, and had the other sign for 6."}, "notes": ["The anisotropy is for 0 K, and includes the dipolar energy. We haven't tested the orbital moments against measurements.", "An element's sites are numbered as they come in the structure.", "The remaining notes are on the crystal's structure and ground state.", "r²SCAN can give a metal moments that are too large, or that the real one lacks, and can choose the wrong order."], "caution": "Some of these results are doubtful; see the notes after them.", "structure": {"cell": {"a": 12.626, "b": 3.498, "c": 4.961, "beta": 101.3}, "sites": [["Ni", "2a", 0, 0, 0], ["Ni", "4i", 0.1999, 0, 0.5973], ["Ni", "4i", 0.4, 0, 0.6997], ["Ni", "4i", 0.4019, 0, 0.2015], ["Cu", "2c", 0, 0, 0.5], ["Cu", "4i", 0.1999, 0, 0.0992]], "relaxed_in": "r²SCAN", "starting_structure": "a calculated one from the Alexandria database"}, "values": {"anisotropy_constant_MJ_per_m3": 0.061, "anisotropy_energy_meV_per_magnetic_atom": 0.0058, "easy_axis": "[−0.58 0 1]", "hard_axis": "[0.30 0 1]", "direction_is_clear_of_the_k_point_error": false, "spin_magnetisation_T": 0.45, "orbital_moments_μB": {"spins along [−0.58 0 1]": {"Ni1": 0.04, "Ni2": 0.048, "Ni3": 0.043, "Ni4": 0.05, "Cu1": 0.002, "Cu2": 0.002}, "spins along b": {"Ni1": 0.046, "Ni2": 0.049, "Ni3": 0.045, "Ni4": 0.046, "Cu1": 0.002, "Cu2": 0.002}}}, "measured": ["Measured on Cu0.3Ni0.7 (alloy): saturation magnetisation 0.17 T (150 K, 23.4 nm thick film, at 4.5 kOe, polarized neutron reflectometry)."], "ground_state": {"method": "r²SCAN", "program": "dft", "energy_above_hull_meV_per_atom": 55, "magnetic_order": "ferromagnetic"}, "notes_on_the_results": {"notes": ["Spin–orbit coupling is added to the collinear state by second variation. In r²SCAN the spin moments within atomic spheres are Ni1 0.63, Ni2 0.60, Ni3 0.68, Ni4 0.63 μB.", "The easiest direction comes out as [−0.58 0 1]. Spins along b cost 0.0058 meV per magnetic atom more, and along [0.30 0 1], the hardest, 0.0253. The barrier between the first two is K = 0.061 MJ/m³, to within about 0.032 from the k-points and how they are summed. K is too near its error, so which direction is easier isn't settled.", "In meV per magnetic atom, the energy along b less that along [−0.58 0 1] is made of −0.0002 from spin–orbit coupling in second variation with smearing, +0.0062 from removing the smearing and −0.0001 from the dipolar fields between the atoms (without a sample's shape). Half the change in each element's spin–orbit energy is Ni −0.0026, Cu +0.0020. That splits what two elements cause together equally between them, and would add up to the first part if second order were exact. The shares leave out what removing the smearing adds, so they are at best a rough guide to which element causes the anisotropy.", "Orbital moments are means over a site's atoms, projected on orthogonalised (Löwdin) atomic orbitals, in second variation, and positive where parallel to the atom's spin.", "The anisotropy field 2|K|/M would be 0.341 T and the hardness 0.62, but no field, magnetic hardness or energy product is given as a value, since K's sign isn't settled.", "The elements' parts nearly cancel, so second variation may be far off a self-consistent result.", "The dipolar part is summed over the spin density of the run without spin–orbit coupling. It leaves out each atom's field on itself, taking an atom to be all the points that lie nearest to it.", "In its projected form, r²SCAN sees the spin density only along the direction that is being tested, so a tilt of the spins away from that direction has no exchange field. Symmetry lets the spins cant when they lie along some of these directions. The projected form leaves out the energy of that canting, which can exceed the whole anisotropy, and reverse its sign.", "The finest k-mesh has 3,240 points. The directions' energies are summed on it by tetrahedra, which have no smearing but converge more slowly with the k-mesh. The density, the spin and orbital moments and the elements' shares have a Gaussian smearing of 0.1 eV. The PAW data and the cutoff, of 528 eV, are the defaults of the DFT code."]}, "run_times": {"this_property": ["r²SCAN single point (10 atoms, 405 k-points, spin-polarised): 24 s on 8 vCPUs (Intel Xeon).", "NumPy and SciPy, dipolar sum over the spin density: 3 s on 8 vCPUs (Intel Xeon).", "r²SCAN single point with force-theorem magnetic anisotropy, continued from the converged state (10 atoms, 405 k-points, 3,240-point k-mesh for the non-self-consistent bands, spin-polarised): 4.8 min on 8 vCPUs (Intel Xeon).", "Together these used 42 vCPU-minutes."]}}